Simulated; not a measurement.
{"formula": "TmPtSb", "space_group": "F-43m", "property": "point defect", "of": {"defect": "Se on Sb's site"}, "method": {"name": "HSE06 supercell at one k-point, with the atoms held where r²SCAN left them after a search in PBEsol, and corrected for its size", "program": "VASP 6.6.1, with our DFT code for the band gap and the permittivities, and pydefect 0.10.1 for the correction"}, "notes": ["Only the nearest neighbours are listed, so longer bonds may be left out.", "A shallow level's depth isn't the hybrid's own, since the model takes its mass and permittivity from the study in r²SCAN.", "The remaining notes are on the crystal's structure and ground state.", "Tm is calculated as trivalent, with its 4f electrons held in the core, so their moment and levels are left out. Its PAW file is pslibrary's, regenerated with an added f projector that was set by agreement with VASP.", "Tm's empty 4f level may really lie below the conduction band, and narrow the gap.", "The ground state's band edges weren't searched for again with spin–orbit coupling, so its gap with that may be too wide. The ground state's two gaps alone don't show whether spin–orbit coupling has inverted the bands.", "With spin–orbit coupling a gap in r²SCAN is usually too narrow, unless the bands are inverted, so it needn't be nearer the real one than the gap without.", "The ground state's values with spin–orbit coupling are our DFT code's without it, plus the changes that VASP finds in r²SCAN, since our DFT code can't add it with our PAW files that hold 4f electrons in the core."], "caution": "Some of these results are doubtful; see the notes after them.", "values": {"host_band_gap_eV": 0.61, "stable_charges": [1, 0], "transition_levels": [{"charges": "+1/0", "above_valence_band_eV": 0.61, "below_conduction_band_eV": 0.0, "kind": "shallow donor"}]}, "structure": {"cell": {"a": 6.511}, "sites": [["Tm", "4a", 0, 0, 0], ["Pt", "4c", 0.25, 0.25, 0.25], ["Sb", "4b", 0.5, 0.5, 0.5]], "relaxed_in": "r²SCAN", "starting_structure": "a calculated one from the Materials Project"}, "ground_state": {"method": "r²SCAN", "program": "our DFT code", "energy_above_hull_meV_per_atom": 0, "magnetic_order_without_4f_moments": "none"}, "notes_on_the_results": {"notes": ["Charges from +1 to −1 were calculated, in a supercell of 48 atoms whose images lie 11.3 Å apart. There, at one mean-value k-point, away from Γ, VASP relaxed ten defect structures with PBEsol, and then, with r²SCAN, the best at each charge that the defect held. A relaxation stops, often at its first step in the second functional, once it is predicted to gain under 4 meV more in the first or 8 meV in the second, and that gain is counted. One that runs out of steps may have up to 50 meV left. The size correction (after Kumagai and Oba) uses a static permittivity of 16.8, from our DFT code's perturbation theory with r²SCAN. That functional gives this crystal a direct gap of only 0.29 eV, so the permittivity is a rough one, from a coarse k-mesh that avoids the points of high symmetry.", "VASP then ran HSE06 on two of the defect's structures and on the perfect cell, with the atoms held. Those are the states that were stable in r²SCAN or might become so, and the hybrid hasn't tested any other charge. The valence-band top is the perfect cell's highest level, moved by r²SCAN's step from its k-point to the true top, and the gap of 0.6 eV is HSE06's by our DFT code. These values leave out spin–orbit coupling, which narrows the ground state's gap by 0.23 eV. The 4f electrons of Tm are held in the core, so any band edge, level or trapping that they would bring is left out.", "As the Fermi level rises through the gap, the defect's charge goes from +1 to 0. (+1/0) is shallow: no deeper state of its electron was found, and a hydrogen-like model with a calculated band mass of 0.088 free-electron masses binds it by under 0.01 eV. No negative state was found to be stable in the gap.", "Counting from the valence-band top, the study from r²SCAN's energies, in the same gap, has (+1/0) shallow, under 0.01 eV from the conduction-band bottom by a hydrogen-like model.", "At a charge of +1, it has 4 Pt at 2.92 Å and 6 Tm at 3.23 Å, where Sb had 4 Pt at 2.82 Å and 6 Tm at 3.26 Å.", "In HSE06 some of the charge is in a band at a charge of 0, so that state is left out.", "This method can miss carriers that trap themselves on low-spin Co in its oxides, so it may miss one on Pt here, and a shallow level may in truth be deep. At a charge of −1 the extra electrons spread widely from each of the search's usual starting structures that settled in PBEsol, whose conduction band lies too low. So four distorted starting structures were relaxed again at a k-point where that band lies 0.47 eV higher. None gave a settled structure with those electrons localised in the gap. A DX centre isn't ruled out.", "These further numbers aren't settled. A state at a charge of 0 isn't counted, since some of the charge is in a band. If it is counted, then by HSE06's own states, at +1 and 0, (+1/0) lies 0.07 eV inside the conduction band. The energy of so spread an electron depends on the cell. At its one k-point, the perfect crystal's lowest empty level lies 0.36 eV above the conduction-band bottom, and the electron gains up to 0.12 eV by exchange with itself.", "The remaining notes are on the crystal's structure and ground state.", "Without spin–orbit coupling, a narrow gap in r²SCAN of a compound of Sb, Te, Hg or Tl can be too wide as well as too narrow."], "on_the_method": {"known_error": "Twenty donors' levels were 0.13 eV from measured ones on average, but the eight deeper than 0.1 eV were 0.3 off and the worst 1.2."}}, "run_times": {"this_property": ["Our DFT code, r²SCAN single point (3 atoms, 5×5×5 k-mesh): 4 s on 4 vCPUs (AMD EPYC).", "Our DFT code, HSE06 single point (3 atoms, 6×6×6 k-mesh): 12 s on 16 vCPUs (AMD EPYC).", "Our DFT code, HSE06 single point with band energies (3 atoms, 6×6×6 k-mesh, bands at 2 k-points): 25 s on 16 vCPUs (AMD EPYC).", "Our DFT code, r²SCAN single point with band energies (3 atoms, 7×7×7 k-mesh, bands at 4 k-points): 5 s on 4 vCPUs (AMD EPYC).", "Our DFT code, r²SCAN DFPT permittivity and Born charges with their ground state (3 atoms, 5×5×5 k-mesh): 31 s on 4 vCPUs (AMD EPYC).", "Our DFT code, r²SCAN DFPT Γ-point phonons with their ground state (3 atoms, 5×5×5 k-mesh): 48 s on 4 vCPUs (AMD EPYC).", "pydefect, finite-size charge corrections, 10 runs: 2 to 3 s each on 4 vCPUs, summing to 22 s.", "Its runs, timed or not, include those on the perfect crystal, and the semilocal search for the defect's structures."]}}